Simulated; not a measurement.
{"formula": "RbBS2", "space_group": "R-3c", "property": "band gap", "method": {"name": "HSE06, without phonons or spin–orbit coupling, but for the values that name the coupling", "program": "dft", "known_error": "In our tests on 150 semiconductors to which it gave 1 to 4 eV, HSE06 missed the measured gap by 0.3 eV on average, and was up to about 1 eV too narrow in ionic ones."}, "structure": {"cell": {"a": 15.908, "c": 8.702}, "sites": [["Rb", "18e", 0.4472, 0, 0.25], ["B", "18e", 0.1132, 0, 0.25], ["S", "18e", 0.2246, 0, 0.25], ["S", "18e", 0.8828, 0, 0.25]], "relaxed_in": "r²SCAN+rVV10", "starting_structure": "a measured one from the Crystallography Open Database"}, "values": {"band_gap_eV": 3.83, "gap_type": "direct", "valence_top_at": "Γ", "conduction_bottom_at": "Γ", "least_direct_gap_eV": 3.83, "band_gap_with_spin_orbit_eV": 3.83}, "ground_state": {"method": "r²SCAN+rVV10", "program": "dft", "energy_above_hull_meV_per_atom": 0, "band_gap_eV": 3.1, "magnetic_order": "none"}, "notes_on_the_results": {"notes": ["Spin–orbit coupling doesn't change the gap in r²SCAN on this structure, and so is taken not to change HSE06's."]}, "run_times": {"this_property": ["HSE06 single point with band energies (24 atoms, 3×3×3 k-mesh, bands at 4 k-points): 43 s on 16 vCPUs (AMD EPYC).", "r²SCAN single point (24 atoms, 3×3×3 k-mesh): 11 s on 4 vCPUs (AMD EPYC).", "r²SCAN single point (24 atoms, 80 k-points): 8 s on 16 vCPUs (AMD EPYC).", "r²SCAN single point with band energies (24 atoms, 3×3×3 k-mesh, bands at 37 k-points): 12 s on 16 vCPUs (AMD EPYC).", "r²SCAN single point with band energies (24 atoms, 3×3×3 k-mesh, bands at 3 k-points): 12 s on 4 vCPUs (AMD EPYC).", "r²SCAN+SOC single point with band energies (24 atoms, 3×3×3 k-mesh, with a search for the band edges over many further k-points): 18 s on 16 vCPUs (AMD EPYC).", "Together these used 23 vCPU-minutes.", "Of these, the runs added for a study of the band edges with spin–orbit coupling (methods run: r²SCAN, r²SCAN+SOC) used 12 vCPU-minutes.", "A calculation may also rest on runs that weren't added for it."]}}